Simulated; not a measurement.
{"formula": "AuSc5Se4", "space_group": "I4/m", "property": "relaxed structure and formation energy", "method": {"name": "r²SCAN", "program": "our DFT code", "known_error": "On compounds other than oxides and halides in our tests, it missed measured formation enthalpies by 0.06 eV per atom and volumes by 1.6% on average. Its competing phases and elements may have used any of our builds. Put on one zero, their energies agreed within 0.13 meV per atom in nine of ten, but about one magnetic run in fifty ended in another state."}, "notes": ["A learned potential took the relaxation's first steps, and DFT finished it. No distortion of lower symmetry was looked for, except any that an order of spins or orbitals brings, so the crystal may be unstable against one.", "The values with spin–orbit coupling rest on a further run, with no atom moved. All the others leave it out. In our tests on six compounds, our DFT code and VASP differed by 0.01 eV per atom on average in the coupling's effect on the formation energy.", "The hull is built from a list of measured and predicted phases of these elements, in the same method. Most of those were relaxed by a learned potential and then loosely by DFT, which in a few left the potential's cell as it was.", "In our tests the cohesive energies of 22 transition metals missed by 0.4 eV per atom on average, and a compound carries its elements' errors in proportion.", "The states at the Fermi level are averaged over about 0.1 eV.", "A label such as Sc1 counts that element's sites, in the structure's order.", "The formation energy is relative to fcc Au, hcp Sc (ferromagnetic in r²SCAN, unlike the real metal; the moments lower that metal by about 40 meV per Sc atom) and trigonal Se.", "Our list of phases has no other structure of this formula, so none was compared."], "values": {"formation_energy_eV_per_atom": -1.618, "energy_above_hull_meV_per_atom": 22, "cohesive_energy_eV_per_atom": 4.99, "band_gap_eV": 0.0, "states_at_fermi_level_per_eV_per_atom": 0.31, "unenhanced_sommerfeld_coefficient_mJ_per_K2_per_mol_of_atoms": 0.73, "density_g_per_cm3": 5.91, "volume_Å3_per_atom": 20.74, "magnetic_order": "none", "formation_energy_with_spin_orbit_eV_per_atom": -1.631, "band_gap_with_spin_orbit_eV": 0.0, "states_at_fermi_level_with_spin_orbit_per_eV_per_atom": 0.35, "dimensions_of_bonding": 3, "is_polar": false, "nearest_neighbours_Å": {"Au–Sc": 2.7, "Sc–Se": 2.73}, "neighbours": {"Au": "6 Sc (4 at 2.70 and 2 at 2.76 Å) [octahedron]", "Sc1": "4 Se at 2.76 Å and 2 Au at 2.76 Å", "Sc2": "1 Au at 2.70 Å and 5 Se at 2.73 to 2.77 Å", "Se": "6 Sc at 2.73 to 2.77 Å"}, "shortest_distances_of_other_pairs_Å": {"Sc–Sc": 3.82}, "lowest_mixture_of_other_formulas": [{"formula": "ScSe", "space_group": "P6_3/mmc", "share_of_atoms": 0.8, "formation_energy_eV_per_atom": -1.836, "structure_is_by_analogy": true}, {"formula": "ScAu", "space_group": "Cmcm", "share_of_atoms": 0.2, "formation_energy_eV_per_atom": -0.86, "structure_is_by_analogy": true}], "energy_above_that_mixture_meV_per_atom": 22}, "structure": {"cell": {"a": 8.67, "c": 5.519}, "sites": [["Au", "2a", 0, 0, 0], ["Sc", "2b", 0, 0, 0.5], ["Sc", "8h", 0.099, 0.2953, 0], ["Se", "8h", 0.1971, 0.5968, 0]], "relaxed_in": "r²SCAN", "before_relaxation": {"source": "a calculated one from the Alexandria database", "space_group": "I4/m", "cell": {"a": 8.677, "c": 5.542}, "sites": [["Au", "2a", 0, 0, 0], ["Sc", "2b", 0, 0, 0.5], ["Sc", "8h", 0.1013, 0.3006, 0], ["Se", "8h", 0.1979, 0.5985, 0]]}}, "notes_on_the_results": {"notes": ["Through its 4 Se, Sc1 shares edges with 4 Sc, and corners with 12 Sc (Sc–Se–Sc 89 to 178°). Through its 5 Se, Sc2 shares edges with 8 Sc, and corners with 9 Sc (Sc–Se–Sc 88 to 180°). That count leaves out Au.", "The ScSe in the mixture lies 33 meV per atom below a measured form, which is in space group Fm-3m (COD 1537916).", "The ScAu in the mixture lies 5 meV per atom below a measured form, which is in space group Pm-3m (COD 1510291).", "No lower state came from starting with parallel spins."]}, "run_times": {"relaxation_and_ground_state": ["The learned potential PET-MAD, first guess at the structure, which DFT may not use (10 atoms): 14 s on 4 vCPUs (AMD EPYC).", "Our DFT code, r²SCAN single point, 5 runs (10 atoms): from 10 s (160 k-points, light settings) to 23 s (500 k-points) on 4 vCPUs (AMD EPYC), summing to 79 s.", "Our DFT code, r²SCAN relaxation (10 atoms, 180 k-points, 5 steps): 12 s on 16 vCPUs (AMD EPYC).", "Our DFT code, r²SCAN single point with band energies (10 atoms, 256 k-points, bands at 191 k-points): 15 s on 16 vCPUs (AMD EPYC).", "Our DFT code, r²SCAN single point with density of states (10 atoms, 6×6×6 k-mesh, 12×12×12 k-mesh for the density of states): 14 s on 16 vCPUs (AMD EPYC).", "Our DFT code, r²SCAN+SOC single point with density of states (10 atoms, 6×6×6 k-mesh, 12×12×12 k-mesh for the density of states): 30 s on 16 vCPUs (AMD EPYC).", "Together these used 25 vCPU-minutes."]}}